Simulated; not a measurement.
{"formula": "Sc6Ni2Al", "space_group": "Immm", "property": "plasma frequency and Fermi velocity", "method": {"name": "r²SCAN", "program": "The DFT code and BoltzTraP2 26.3.1", "known_error": "In our tests on 28 metals, its plasma frequencies missed the measured ones by 13% in the median and were mostly too high, most of all in the magnets Fe and FeSn, at 1.7 and 2.6 times the measured."}, "notes": ["BoltzTraP2 interpolated the bands from 677 irreducible k-points. The sums over the Fermi surface are at 300 K, without spin–orbit coupling. The plasma frequency is Drude's, unscreened. All electrons are taken to have one mean free path λ, which isn't calculated. Correlations that make electrons heavier are left out."], "structure": {"cell": {"a": 8.778, "b": 8.791, "c": 9.257}, "sites": [["Sc", "8l", 0, 0.2952, 0.2353], ["Sc", "8m", 0.2026, 0, 0.1766], ["Sc", "8n", 0.2837, 0.315, 0], ["Ni", "4g", 0, 0.1497, 0], ["Ni", "4i", 0, 0, 0.3742], ["Al", "2b", 0, 0.5, 0.5], ["Al", "2d", 0.5, 0, 0.5]], "relaxed_in": "r²SCAN", "starting_structure": "a calculated one from the Alexandria database"}, "values": {"plasma_frequency_eV": 1.48, "rms_fermi_velocity_1e5_m_per_s": 1.43, "resistivity_times_mean_free_path_1e-16_ohm_m2": 36.0, "lowest_plasma_frequency_eV": 1.22, "highest_plasma_frequency_eV": 1.84, "resistivity_times_mean_free_path_along_best_axis_1e-16_ohm_m2": 25.2, "resistivity_times_mean_free_path_along_worst_axis_1e-16_ohm_m2": 48.6}, "ground_state": {"method": "r²SCAN", "program": "dft", "energy_above_hull_meV_per_atom": 0, "magnetic_order": "none"}, "notes_on_the_results": {"notes": ["The plasma frequency is 1.84 eV along a, 1.31 along c and 1.22 along b, with a root mean square of 1.48. On their own k-mesh, these sums have 0.81 states per eV and atom at the Fermi level.", "The resistivity times λ is 25.2 × 10⁻¹⁶ Ω m² along a, 43.1 along c and 48.6 along b, with a harmonic mean of 36.0."]}, "run_times": {"this_property": ["r²SCAN single point with band energies, 7 runs (18 atoms, 5×5×5 k-mesh): from 16 s (bands at 46 k-points) to 60 s (bands at 677 k-points) on 16 vCPUs (AMD EPYC), summing to 4.2 min.", "BoltzTraP2, band interpolation and Boltzmann transport, 4 runs (18 atoms, 10 bands): from 4 s (46 irreducible k-points) to 7 s (677 irreducible k-points) on 4 vCPUs (AMD EPYC), summing to 19 s.", "Together these used 69 vCPU-minutes."]}}